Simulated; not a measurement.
{"material": "amorphous HfO₂", "defect": "interstitial N", "method": "These results are calculated by density functional theory, in the hybrid HSE06 unless a key names another functional. The film is modelled by 6 periodic cells, with no surface, which were chosen from 12 for a low energy and a wide gap. First the learned potential PET-MAD-S 1.6 quenched them from the melt at about 70 K/ps, with springs to keep hot anions from pairing. r²SCAN then aged each by keeping whichever of over 100 local disturbances lowered it, and r²SCAN+rVV10 relaxed it to zero stress. Plain r²SCAN then relaxed its atoms once more. Each site is a random hollow of a cell. The film only relaxes about the defect, and isn't melted or annealed with it, so an impurity that was there during growth may be bonded otherwise. The search can move the defect by a bond or more, and to another place at each charge. Our plane-wave PAW DFT code relaxed each charge at fixed volume and spin, first in r²SCAN (500 eV) from distorted starts and from the neighbouring charges' structures, and then in HSE06 (450 eV) from the best of those, at Γ. Spin–orbit coupling and zero-point motion are left out. Charged cells have Kumagai and Oba's correction, and vertical levels that of Gake et al., both in our own code, with the film's dielectric constants from perturbation theory in r²SCAN, at Γ in one to three of its cells.", "known_error": "In our tests, mostly on vacancies, H and main-group guests in oxides and nitrides, a site's thermodynamic level in HSE06 moved by 0.05 eV in VASP at the same structures (root mean square), by 0.2 in a cell four times as large, and by 0.2 with 60% more starts, which moved a mean of six sites by 0.1. Most hardly moved, and a few by 1 eV or more. Those starts moved HSE06's vertical levels by 0.4 eV, and formation energies in both HSE06 and r²SCAN by 0.2, apart from two sites in Si₃N₄. Where we compared them, HSE06's gaps of such cells lay from about 1.5 eV under measured ones (SiO₂ and AlN) to about 1 over (Nb₂O₅), so whether a level near an edge is in a real film's gap isn't settled.", "check_against_measurements": "In HSE06, eleven vertical levels in amorphous oxides were 0.9 eV from measured absorption, photoemission and detrapping energies (root mean square), which misses our bar of 0.6, though an absorption also has the attraction that these leave out. The error in a change was 1.2 eV, against 2.1 for predicting none. HSE06's thermodynamic levels in two silicate glasses failed against redox potentials in melts: under 80% of pairs were in order, and changes were worse than predicting none. A melt compensates each charge and these cells don't, and the errors follow the defect's charge, by about 1 eV for each unit.", "definitions": "A level is the Fermi level at which two relaxed charges are equal in energy, whatever barrier lies between them. A vertical level keeps the atoms of its first charge, and has no attraction between electron and hole. Each method's edges are its own highest filled and lowest empty levels of the same cell with nothing added. They can be tail states, and they and the film's own traps can lie on the miscoordinated atoms that a fast quench leaves. U is the level at which a charge gains an electron less that at which it loses one. It is given only at sites where every carrier is on or beside the defect, so its mean needn't be the difference of the mean levels. A carrier counts as spread if under about half of it lies in a sphere of 15 atoms' volume. So small a cell can't hold a shallow, hydrogen-like state. A state with no unpaired electron is spin-restricted. Each method has its own state of each charge, which is the lowest that it found, except that one with a spread carrier has to be 0.7 eV lower to count, and one with a carrier trapped elsewhere 0.5 eV. Charges that weren't tried can be lower, as the film itself can trap further carriers. A bond is any contact within 0.45 Å of the covalent radii's sum that no third atom bridges at over 80°. Formation energies have the Fermi level at the method's own valence edge, and exchange atoms with N₂ molecules. They leave out what the glass itself gained, where undoing the defect shows a gain. An atom's spin or share is that in its Voronoi cell.", "charges_tried": ["+1", "0", "−1", "−2", "−3"], "site": "4 of 6", "place_angstrom": [1.11, 2.98, 4.79], "the_host_cells_atoms_by_number_of_bonds_in_r2scan": {"Hf": {"5": 1, "6": 12, "7": 23}, "O": {"2": 1, "3": 48, "4": 23}}, "structure_before_relaxing_made_from_the_r2scan_host": {"lattice_angstrom": [[10.731, 0.354, -0.204], [0.352, 11.184, -0.263], [-0.196, -0.263, 11.079]], "positions_angstrom": {"Hf1": [8.15, 4.39, 10.36], "Hf2": [6.52, 8.17, 0.96], "Hf3": [5.05, 9.75, 4.28], "Hf4": [5.68, 4.62, 1.51], "Hf5": [9.13, 2.59, 6.93], "Hf6": [9.93, 0.0, 9.22], "Hf7": [9.82, 0.9, 3.98], "Hf8": [9.76, 9.43, 1.29], "Hf9": [4.0, 7.22, 2.78], "Hf10": [4.37, 0.43, 7.4], "Hf11": [1.1, 4.89, 3.71], "Hf12": [6.21, 9.71, 9.57], "Hf13": [2.88, 9.16, 7.96], "Hf14": [6.88, 1.65, 9.15], "Hf15": [8.8, 4.62, 2.67], "Hf16": [0.75, 5.02, 8.54], "Hf17": [2.84, 2.95, 1.49], "Hf18": [4.22, 3.53, 9.6], "Hf19": [8.93, 1.56, 1.19], "Hf20": [5.09, 0.73, 1.25], "Hf21": [7.72, 10.66, 6.11], "Hf22": [0.79, 6.07, 0.69], "Hf23": [3.02, 6.62, 5.92], "Hf24": [1.5, 8.84, 3.81], "Hf25": [3.48, 6.77, 10.52], "Hf26": [1.32, 0.41, 6.57], "Hf27": [8.81, 7.66, 9.38], "Hf28": [3.44, 3.35, 5.3], "Hf29": [8.58, 8.11, 4.08], "Hf30": [6.67, 1.88, 3.67], "Hf31": [6.2, 4.93, 4.94], "Hf32": [9.03, 5.56, 6.01], "Hf33": [1.25, 0.03, 1.23], "Hf34": [10.7, 8.42, 6.75], "Hf35": [1.67, 1.64, 9.66], "Hf36": [5.88, 6.75, 8.15], "O37": [5.63, 9.95, 0.49], "O38": [5.1, 6.67, 1.01], "O39": [7.47, 6.11, 9.5], "O40": [10.81, 1.42, 2.28], "O41": [2.19, 3.48, 8.79], "O42": [7.95, 0.95, 5.09], "O43": [9.07, 11.05, 2.36], "O44": [10.54, 1.93, 5.62], "O45": [8.76, 2.49, 3.21], "O46": [7.03, 6.04, 6.59], "O47": [2.13, 6.72, 3.82], "O48": [0.91, 9.97, 7.49], "O49": [4.83, 2.74, 2.04], "O50": [7.5, 5.55, 1.09], "O51": [7.88, 6.13, 4.14], "O52": [3.53, 10.28, 5.97], "O53": [2.49, 0.38, 8.3], "O54": [5.38, 7.78, 9.98], "O55": [5.5, 0.1, 5.78], "O56": [1.67, 4.58, 1.75], "O57": [1.22, 2.21, 0.44], "O58": [6.34, -0.13, 8.14], "O59": [2.55, 7.16, 1.2], "O60": [5.06, 2.26, 8.2], "O61": [8.18, 8.28, 2.1], "O62": [4.12, 7.58, 7.42], "O63": [6.98, 1.55, 1.65], "O64": [10.22, 4.3, 7.11], "O65": [2.44, 3.2, 3.6], "O66": [2.91, 1.73, 6.24], "O67": [9.73, 9.28, 8.5], "O68": [1.78, 5.71, 10.11], "O69": [10.23, 11.03, 0.0], "O70": [3.05, 0.75, 1.72], "O71": [9.72, 6.76, 7.74], "O72": [7.91, 3.78, 5.74], "O73": [10.1, 5.19, 10.02], "O74": [3.5, 1.85, 10.62], "O75": [8.49, 0.78, 7.7], "O76": [9.36, 9.54, 5.64], "O77": [4.84, 5.41, 3.28], "O78": [4.58, 10.01, 8.48], "O79": [1.73, 8.3, 5.84], "O80": [1.09, 10.66, 4.57], "O81": [3.34, 9.27, 3.18], "O82": [6.86, 3.97, 3.11], "O83": [3.91, 4.5, 0.41], "O84": [5.89, 0.49, 10.49], "O85": [5.64, 8.46, 2.71], "O86": [1.08, 9.51, 1.84], "O87": [5.39, 2.95, 4.89], "O88": [10.1, 4.61, 4.29], "O89": [6.19, 3.38, 10.49], "O90": [7.15, 8.39, 8.21], "O91": [10.33, 7.99, -0.09], "O92": [2.65, 8.36, 9.71], "O93": [4.42, 7.64, 4.81], "O94": [6.98, 9.12, 4.89], "O95": [10.78, 1.75, 8.21], "O96": [1.06, -0.29, 10.27], "O97": [4.49, 5.06, 6.08], "O98": [8.91, 12.51, 9.95], "O99": [8.02, 9.16, -0.31], "O100": [4.52, 5.47, 9.13], "O101": [-0.42, 8.39, 3.39], "O102": [1.52, 6.6, 7.56], "O103": [5.43, 0.21, 3.24], "O104": [2.0, 4.79, 5.6], "O105": [8.94, 3.34, 11.97], "O106": [10.29, 6.02, 2.15], "O107": [8.04, 3.32, 8.59], "O108": [10.03, 7.14, 5.25], "N109": [1.11, 2.98, 4.79]}}, "gap_in_hse06_ev": 5.55, "gap_in_r2scan_ev": 4.42, "levels": [{"charges": "+1/0", "above_valence_edge_in_hse06_ev": 2.19, "below_conduction_edge_in_hse06_ev": 3.36, "above_valence_edge_in_r2scan_ev": 1.37}, {"charges": "0/−1", "above_valence_edge_in_hse06_ev": 2.59, "below_conduction_edge_in_hse06_ev": 2.96, "above_valence_edge_in_r2scan_ev": 1.91}, {"charges": "−1/−2", "above_valence_edge_in_hse06_ev": 4.0, "below_conduction_edge_in_hse06_ev": 1.55, "above_valence_edge_in_r2scan_ev": 2.93}, {"charges": "−2/−3", "above_valence_edge_in_hse06_ev": 2.48, "below_conduction_edge_in_hse06_ev": 3.07, "above_valence_edge_in_r2scan_ev": 1.78}, {"charges": "−1/−3", "above_valence_edge_in_hse06_ev": 3.24, "below_conduction_edge_in_hse06_ev": 2.31, "above_valence_edge_in_r2scan_ev": 2.36}], "vertical_levels": [{"from_charge": "0", "to_charge": "+1", "above_valence_edge_in_hse06_ev": 0.82, "below_conduction_edge_in_hse06_ev": 4.73}, {"from_charge": "0", "to_charge": "−1", "above_valence_edge_in_hse06_ev": 4.34, "below_conduction_edge_in_hse06_ev": 1.21}, {"from_charge": "−1", "to_charge": "0", "above_valence_edge_in_hse06_ev": 0.63, "below_conduction_edge_in_hse06_ev": 4.92}, {"from_charge": "−2", "to_charge": "−1", "above_valence_edge_in_hse06_ev": 0.48, "below_conduction_edge_in_hse06_ev": 5.07}, {"from_charge": "−2", "to_charge": "−3", "above_valence_edge_in_hse06_ev": 4.21, "below_conduction_edge_in_hse06_ev": 1.34}, {"from_charge": "−3", "to_charge": "−2", "above_valence_edge_in_hse06_ev": 1.16, "below_conduction_edge_in_hse06_ev": 4.39}], "u_by_charge_in_hse06_ev": {"0": 0.4, "−1": 1.42, "−2": -1.52}, "states_in_hse06": [{"charge": "+1", "unpaired_electrons": 0, "carriers": "on or beside the defect", "lowest_of_the_charges_tried_at_fermi_levels": "below 2.19 eV", "formation_energy_in_hse06_ev": 1.58, "formation_energy_in_r2scan_ev": 2.07, "correction_included_in_hse06_ev": 0.15, "bonds_of_the_added_N": "O at 1.41, O at 1.49, Hf at 2.26 Å", "new_bonds_between_anions": ["O56–N109 at 1.49 Å", "O65–N109 at 1.41 Å"], "other_minima": [{"uncorrected_energy_over_this_in_hse06_ev": 0.02, "unpaired_electrons": 2}, {"uncorrected_energy_over_this_in_hse06_ev": 0.17, "unpaired_electrons": 2}], "unpaired_electrons_tried_in_either_method": [0, 2], "starts": {"HSE06": 3, "r²SCAN": 26}, "largest_force_ev_per_angstrom": 0.037, "relaxed_positions_of_atoms_that_moved_over_0.15_angstrom": {"Hf8": [9.84, 9.2, 1.29], "Hf11": [0.68, 5.36, 3.97], "Hf15": [8.8, 4.41, 2.55], "Hf17": [2.89, 3.0, 1.35], "Hf19": [8.93, 1.32, 1.14], "Hf22": [0.93, 5.65, 0.61], "Hf27": [8.92, 7.52, 9.45], "Hf33": [1.26, -0.22, 1.26], "Hf35": [1.55, 1.93, 9.59], "O40": [10.88, 1.31, 2.15], "O41": [2.25, 3.59, 8.53], "O43": [9.22, 10.89, 2.36], "O45": [8.78, 2.38, 3.11], "O47": [2.19, 6.88, 3.92], "O49": [4.88, 2.74, 1.89], "O50": [7.55, 5.41, 1.09], "O53": [2.46, 0.51, 8.39], "O56": [2.06, 4.76, 2.36], "O57": [1.31, 3.54, 0.08], "O59": [2.58, 6.96, 1.19], "O63": [7.0, 1.36, 1.7], "O65": [2.62, 2.93, 3.54], "O67": [9.85, 9.15, 8.58], "O69": [10.33, 10.79, -0.01], "O70": [2.97, 0.84, 1.5], "O73": [9.99, 5.26, 9.87], "O74": [3.35, 1.99, 10.52], "O75": [8.61, 0.64, 7.62], "O76": [9.33, 9.37, 5.68], "O84": [5.74, 0.53, 10.49], "O86": [1.13, 9.29, 1.87], "O88": [9.86, 4.6, 4.32], "O91": [10.41, 7.72, 0.0], "O96": [0.81, 0.27, 10.49], "O98": [8.78, 12.17, 9.93], "O101": [-0.34, 8.14, 3.41], "O105": [8.91, 3.12, 11.83], "O106": [10.31, 5.74, 2.0], "O107": [8.12, 3.18, 8.66], "O108": [10.19, 6.97, 5.18], "N109": [1.48, 3.52, 2.95]}}, {"charge": "0", "unpaired_electrons": 1, "carriers": "on or beside the defect", "lowest_of_the_charges_tried_at_fermi_levels": "above 2.19 eV and below 2.59 eV", "formation_energy_in_hse06_ev": 3.77, "formation_energy_in_r2scan_ev": 3.44, "bonds_of_the_added_N": "O at 1.29, Hf at 2.12, Hf at 2.14 Å", "new_bonds_between_anions": ["O65–N109 at 1.29 Å"], "atoms_with_most_spin": [{"atom": "N109", "spin": 0.53}, {"atom": "O65", "spin": 0.35, "from_the_added_atom_angstrom": 1.3, "bonds": "N at 1.29, Hf at 2.20 Å"}], "other_minima": [{"uncorrected_energy_over_this_in_hse06_ev": 2.54, "unpaired_electrons": 1, "carriers": "some trapped elsewhere in the film"}], "unpaired_electrons_tried_in_either_method": [1, 3], "starts": {"HSE06": 2, "r²SCAN": 30}, "largest_force_ev_per_angstrom": 0.017, "relaxed_positions_of_atoms_that_moved_over_0.15_angstrom": {"Hf4": [5.67, 4.59, 1.69], "Hf5": [9.24, 2.66, 7.01], "Hf8": [9.79, 9.24, 1.21], "Hf11": [1.02, 5.09, 3.88], "Hf13": [2.8, 9.23, 8.35], "Hf16": [1.03, 5.27, 8.14], "Hf21": [7.74, 10.79, 5.98], "Hf22": [0.85, 5.56, 0.59], "Hf23": [3.09, 6.95, 6.04], "Hf26": [1.47, 0.18, 6.37], "Hf27": [8.95, 7.44, 9.46], "Hf28": [3.37, 3.53, 6.19], "Hf30": [6.17, 1.76, 3.88], "Hf33": [1.29, -0.26, 1.18], "Hf34": [10.65, 8.59, 6.76], "Hf35": [1.63, 1.87, 9.51], "O37": [5.78, 9.97, 0.49], "O40": [10.93, 1.35, 1.99], "O41": [2.47, 3.51, 8.31], "O42": [7.88, 1.01, 4.87], "O43": [9.28, 10.95, 2.33], "O44": [10.55, 1.7, 5.74], "O45": [9.13, 2.57, 3.1], "O47": [2.22, 6.76, 3.95], "O50": [7.47, 5.4, 1.19], "O52": [3.66, 10.23, 5.89], "O55": [5.52, 0.35, 5.63], "O56": [1.9, 4.56, 2.15], "O57": [1.35, 3.38, -0.03], "O59": [2.56, 6.9, 1.21], "O62": [4.13, 7.79, 7.59], "O63": [6.97, 1.39, 1.88], "O65": [2.56, 2.49, 3.54], "O68": [1.81, 5.64, 9.95], "O69": [10.29, 10.87, -0.07], "O70": [3.0, 0.77, 1.44], "O71": [9.92, 6.78, 7.72], "O73": [9.87, 5.28, 10.02], "O76": [9.38, 9.69, 5.54], "O77": [4.96, 5.47, 3.37], "O78": [4.55, 10.12, 8.64], "O79": [1.62, 8.47, 5.73], "O80": [1.19, 10.71, 4.27], "O82": [6.85, 3.79, 3.29], "O86": [1.09, 9.24, 1.73], "O87": [5.16, 3.1, 5.16], "O88": [10.05, 4.7, 4.42], "O91": [10.46, 7.76, -0.03], "O92": [2.66, 8.55, 10.14], "O95": [10.6, 1.93, 8.43], "O96": [1.0, 0.07, 10.34], "O97": [4.52, 5.34, 6.28], "O98": [8.83, 12.36, 9.95], "O99": [8.11, 9.01, -0.32], "O101": [-0.43, 8.19, 3.34], "O102": [1.64, 7.22, 7.8], "O103": [5.12, 0.17, 3.18], "O104": [1.91, 5.16, 6.21], "O105": [8.87, 3.22, 11.9], "O106": [10.35, 5.76, 2.09], "N109": [2.29, 3.44, 4.37]}}, {"charge": "−1", "unpaired_electrons": 0, "carriers": "on or beside the defect", "lowest_of_the_charges_tried_at_fermi_levels": "above 2.59 eV and below 3.24 eV", "formation_energy_in_hse06_ev": 6.35, "formation_energy_in_r2scan_ev": 5.35, "correction_included_in_hse06_ev": 0.02, "bonds_of_the_added_N": "O at 1.51, Hf at 2.08, Hf at 2.12, Hf at 2.22 Å", "new_bonds_between_anions": ["O66–N109 at 1.51 Å"], "unpaired_electrons_tried_in_either_method": [0, 2], "starts": {"HSE06": 1, "r²SCAN": 28}, "largest_force_ev_per_angstrom": 0.033, "relaxed_positions_of_atoms_that_moved_over_0.15_angstrom": {"Hf3": [5.2, 9.9, 4.21], "Hf10": [4.44, 0.31, 7.34], "Hf26": [1.2, 0.53, 6.62], "Hf31": [5.92, 5.14, 4.86], "O41": [2.14, 3.51, 9.0], "O52": [4.08, 9.91, 5.99], "O53": [2.52, 0.24, 8.2], "O55": [5.68, 0.3, 5.72], "O66": [2.33, 2.33, 6.78], "O77": [4.61, 5.22, 3.11], "O81": [3.42, 9.14, 3.42], "O93": [4.68, 6.97, 4.79], "O97": [4.37, 4.87, 6.21], "N109": [3.04, 1.3, 5.93]}}, {"charge": "−2", "unpaired_electrons": 1, "carriers": "on or beside the defect", "formation_energy_in_hse06_ev": 10.35, "formation_energy_in_r2scan_ev": 8.28, "correction_included_in_hse06_ev": 0.21, "bonds_of_the_added_N": "Hf at 2.03, Hf at 2.09, Hf at 2.22 Å", "atoms_with_most_spin": [{"atom": "N109", "spin": 0.76}, {"atom": "O104", "spin": 0.17, "from_the_added_atom_angstrom": 2.2, "bonds": "Hf at 1.97, Hf at 2.15, Hf at 2.18 Å"}], "unpaired_electrons_tried_in_either_method": [1], "starts": {"HSE06": 1, "r²SCAN": 30}, "largest_force_ev_per_angstrom": 0.016, "relaxed_positions_of_atoms_that_moved_over_0.15_angstrom": {"Hf4": [5.67, 4.56, 1.84], "Hf5": [9.35, 2.79, 7.08], "Hf11": [1.2, 4.66, 3.69], "Hf13": [2.61, 9.2, 8.5], "Hf16": [0.73, 5.54, 8.55], "Hf17": [2.71, 2.77, 1.69], "Hf18": [4.39, 3.43, 9.88], "Hf21": [7.74, 10.88, 5.97], "Hf24": [1.41, 8.72, 3.75], "Hf26": [1.47, 0.33, 6.35], "Hf28": [3.54, 3.65, 6.7], "Hf29": [8.46, 8.18, 4.02], "Hf30": [6.06, 1.83, 3.94], "Hf31": [6.26, 4.94, 5.15], "Hf33": [1.26, -0.15, 1.17], "Hf34": [10.57, 8.72, 6.73], "O40": [10.79, 1.17, 2.18], "O41": [2.66, 3.19, 8.73], "O42": [7.81, 1.09, 4.86], "O44": [10.53, 1.81, 5.72], "O45": [9.13, 2.59, 3.16], "O46": [7.16, 6.16, 6.65], "O48": [0.82, 10.16, 7.4], "O49": [4.72, 2.65, 2.38], "O50": [7.46, 5.33, 1.24], "O52": [3.6, 10.37, 5.76], "O55": [5.49, 0.4, 5.64], "O56": [1.85, 4.62, 1.74], "O62": [3.88, 7.62, 7.68], "O63": [6.92, 1.54, 1.84], "O64": [10.36, 4.52, 7.2], "O65": [1.84, 2.82, 3.44], "O67": [9.47, 9.5, 8.39], "O68": [1.9, 5.59, 10.15], "O70": [3.03, 0.6, 1.7], "O71": [9.71, 6.91, 7.73], "O72": [8.04, 3.86, 5.89], "O74": [3.64, 1.68, 10.76], "O75": [8.46, 0.96, 7.63], "O76": [9.39, 9.9, 5.4], "O77": [4.97, 5.5, 3.47], "O79": [1.58, 8.18, 5.8], "O80": [1.09, 10.61, 4.42], "O82": [6.87, 3.8, 3.39], "O83": [4.07, 4.34, 0.61], "O86": [1.05, 9.32, 1.76], "O87": [5.22, 3.16, 5.33], "O88": [10.16, 4.81, 4.4], "O89": [6.33, 3.23, 10.45], "O92": [2.84, 8.52, 10.27], "O94": [6.94, 9.27, 4.91], "O95": [10.73, 1.95, 8.5], "O96": [1.12, -0.45, 10.14], "O97": [4.82, 5.39, 6.61], "O100": [4.62, 5.36, 9.31], "O101": [-0.5, 8.26, 3.3], "O102": [1.2, 7.59, 8.31], "O103": [5.19, 0.13, 3.2], "O104": [2.21, 5.28, 7.27], "O106": [10.31, 5.82, 2.06], "O108": [9.81, 7.41, 5.32], "N109": [2.64, 4.68, 5.21]}}, {"charge": "−3", "unpaired_electrons": 0, "lowest_of_the_charges_tried_at_fermi_levels": "above 3.24 eV", "formation_energy_in_hse06_ev": 12.83, "formation_energy_in_r2scan_ev": 10.06, "correction_included_in_hse06_ev": 0.38, "bonds_of_the_added_N": "Hf at 2.00, Hf at 2.01, Hf at 2.09 Å", "unpaired_electrons_tried_in_either_method": [0], "starts": {"HSE06": 1, "r²SCAN": 14}, "largest_force_ev_per_angstrom": 0.028, "relaxed_positions_of_atoms_that_moved_over_0.15_angstrom": {"Hf3": [5.2, 9.92, 4.21], "Hf5": [8.91, 2.7, 6.83], "Hf10": [4.4, 0.4, 7.2], "Hf11": [1.06, 5.0, 3.58], "Hf14": [6.95, 1.51, 9.13], "Hf16": [0.98, 4.59, 8.28], "Hf18": [4.35, 3.42, 9.69], "Hf22": [0.76, 5.98, 0.49], "Hf24": [1.51, 9.0, 3.96], "Hf26": [1.37, 1.12, 6.56], "Hf28": [3.27, 3.28, 5.39], "Hf30": [6.57, 1.99, 3.74], "Hf31": [5.9, 5.16, 4.87], "Hf32": [8.9, 5.66, 5.98], "Hf35": [1.87, 1.44, 9.76], "O41": [2.37, 3.32, 9.22], "O44": [10.36, 2.19, 5.56], "O47": [2.08, 6.91, 3.74], "O48": [0.9, 9.85, 7.68], "O52": [4.25, 9.82, 6.06], "O53": [2.49, 0.37, 8.08], "O55": [5.75, 0.35, 5.66], "O60": [5.13, 2.13, 8.28], "O64": [9.96, 4.39, 7.17], "O65": [2.29, 3.2, 3.58], "O66": [1.74, 3.13, 6.89], "O68": [1.75, 5.65, 9.92], "O71": [9.49, 6.9, 7.63], "O72": [7.8, 3.87, 5.69], "O74": [3.71, 1.62, 10.74], "O77": [4.6, 5.28, 3.1], "O78": [4.48, 10.15, 8.68], "O79": [1.85, 8.35, 5.96], "O80": [1.09, 10.84, 4.72], "O81": [3.41, 9.2, 3.44], "O84": [6.12, 0.37, 10.54], "O86": [1.16, 9.58, 1.96], "O87": [5.28, 3.12, 4.85], "O89": [6.24, 3.31, 10.61], "O92": [2.59, 8.27, 9.52], "O93": [4.67, 7.03, 4.75], "O95": [10.89, 1.78, 8.34], "O96": [1.15, -0.39, 10.36], "O97": [4.37, 4.95, 6.28], "O102": [1.37, 6.31, 7.4], "O104": [2.05, 4.98, 5.3], "N109": [3.19, 1.3, 5.76]}}]}